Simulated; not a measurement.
{"formula": "Y2CuAu4Ga3", "space_group": "P-4m2", "property": "electric field gradients and quadrupole couplings", "method": {"name": "r²SCAN", "program": "dft", "known_error": "These runs use's own PAW data, which differ from the ground state's."}, "notes": ["The gradients are for atoms at rest. Vzz is the tensor's principal value of largest size. A coupling is the size of eQVzz/h, for the isotope's tabulated quadrupole moment Q (Stone, IAEA, INDC(NDS)-0833, 2021). A site's number counts its element's sites in the structure's order.", "Spin–orbit coupling is left out, which can move the gradients at and beside Au. In our tests it moved some heavy elements' by next to nothing, and Bi's in Bi₂Se₃ by over half."], "caution": "Some of these results are doubtful; see the notes after them.", "values": {"sites": {"Y": {"Vzz_1e21_V_per_m2": 2.53, "asymmetry": 0.21}, "Cu": {"Vzz_1e21_V_per_m2": 0.34, "asymmetry": 0.0, "isotope": "63Cu", "quadrupole_coupling_size_MHz": 1.83, "highest_NQR_line_MHz": 0.917}, "Au1": {"Vzz_1e21_V_per_m2": -5.53, "asymmetry": 0.0, "Vzz_axis": "along c", "isotope": "197Au", "quadrupole_coupling_size_MHz": 73.1, "highest_NQR_line_MHz": 36.6}, "Au2": {"Vzz_1e21_V_per_m2": -5.81, "asymmetry": 0.0, "Vzz_axis": "along c", "isotope": "197Au", "quadrupole_coupling_size_MHz": 76.8, "highest_NQR_line_MHz": 38.4}, "Au3": {"Vzz_1e21_V_per_m2": -7.26, "asymmetry": 0.26, "Vzz_axis": "at right angles to c", "isotope": "197Au", "quadrupole_coupling_size_MHz": 96.1, "highest_NQR_line_MHz": 48.6}, "Ga1": {"Vzz_1e21_V_per_m2": -0.31, "asymmetry": 0.0, "isotope": "69Ga", "quadrupole_coupling_size_MHz": 1.27, "highest_NQR_line_MHz": 0.633}, "Ga2": {"Vzz_1e21_V_per_m2": -1.05, "asymmetry": 0.53, "isotope": "69Ga", "quadrupole_coupling_size_MHz": 4.33, "highest_NQR_line_MHz": 2.27}}}, "structure": {"cell": {"a": 4.282, "c": 10.529}, "sites": [["Y", "2g", 0, 0.5, 0.2438], ["Cu", "1a", 0, 0, 0], ["Au", "1c", 0.5, 0.5, 0.5], ["Au", "1d", 0, 0, 0.5], ["Au", "2g", 0, 0.5, 0.868], ["Ga", "1b", 0.5, 0.5, 0], ["Ga", "2g", 0, 0.5, 0.6358]], "relaxed_in": "r²SCAN", "starting_structure": "a calculated one from the Alexandria database"}, "ground_state": {"method": "r²SCAN", "program": "dft", "energy_above_hull_meV_per_atom": 54, "magnetic_order": "none"}, "notes_on_the_results": {"notes": ["By Löwdin's projections in the DFT code, Au1's d orbitals hold 9.60 electrons, and dxy + dx²−y² − (dxz + dyz)/2 − dz² is +0.02, with z along the axis of Vzz; Au2's d orbitals hold 9.59 electrons, and dxy + dx²−y² − (dxz + dyz)/2 − dz² is +0.02, with z along the axis of Vzz; Au3's d orbitals hold 9.57 electrons, and dxy + dx²−y² − (dxz + dyz)/2 − dz² is +0.03, with z along the axis of Vzz. These counts move charge from anions to cations, so they compare only between sites with like neighbours, and to about 0.03 electron. A positive imbalance makes Vzz more positive, but uneven p orbitals, which aren't counted, often outweigh it.", "The gradient at Au1, Au2 and Au3 is less sure than the known error says. Those of linear gold(I) were 11 to 38% too small, and those of square-planar gold(III) up to 1.9 mm/s off, most of all where the measured one is near zero.", "At Y, Cu, Ga1 and Ga2, a coarser mesh of k-points may change the gradient by up to a quarter, or by 0.04 × 10²¹ V/m² where it is small."]}, "run_times": {"this_property": ["r²SCAN single point with electric field gradients (10 atoms, 2,000 k-points): 1.9 min on 4 vCPUs (Intel Xeon).", "r²SCAN single point with electric field gradients on a coarser k-mesh as a check (10 atoms, 968 k-points): 34 s on 4 vCPUs (Intel Xeon).", "r²SCAN single point (10 atoms, 432 k-points): 71 s on 4 vCPUs (Intel Xeon).", "Together these used 14 vCPU-minutes."]}}